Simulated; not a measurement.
{"formula": "Mg3CuAg4", "space_group": "I4/mmm", "property": "optical response and colour of a metal", "method": {"name": "r²SCAN", "program": "dft", "known_error": "In our tests on 21 metals, its reflectance near 633 nm missed the measured one by 4 percentage points in the median, but by 19 to 28 in copper, TiN and AuAl₂, and in an earlier test by 38 in VN."}, "notes": ["The spectrum is that of independent particles, without local fields or spin–orbit coupling. The free electrons' damping isn't calculated, but taken as 0.1 eV. The transitions between bands are smeared by 0.1 eV, and their lifetimes, which would smooth peaks and dips, are left out.", "A reflectance is a flat surface's at normal incidence, and the colour is that of its mirror reflection in daylight. They and ε are means over polarisations. The film is free-standing and has that mean ε, and the sunlight is AM1.5G. The sphere is far smaller than the wavelength, and a value for a range is a mean over photon energy. The dip is the lowest clear local minimum from 390 to 750 nm, and its place is only rough.", "r²SCAN puts the filled d bands of Ag too high, so any transitions from them begin too low, in a true metal by some tenths of an eV.", "The lowest plasmon is taken as the first energy at which ε₁ rises through zero with an ε₂ under 2, or under 5 if that zero is sharp. The strongest peak of energy loss can lie far higher. Over 8 eV ε₁ often grazes zero, so the plasmon can be many eV wide, and another zero could have counted. Its energy hasn't been tested against measurement."], "structure": {"cell": {"a": 4.593, "c": 12.858}, "sites": [["Mg", "2a", 0, 0, 0], ["Mg", "4e", 0, 0, 0.2557], ["Cu", "2b", 0, 0, 0.5], ["Ag", "8g", 0, 0.5, 0.1192]], "relaxed_in": "r²SCAN", "starting_structure": "a calculated one from the Alexandria database"}, "values": {"unscreened_plasma_energy_of_free_electrons_eV": 8.27, "polarisation_of_plasmon_and_onset": "none, as they are those of the mean ε", "lowest_plasmon_eV": 8.06, "interband_onset_eV": null, "reflectance_percent": {"450 nm": 69, "550 nm": 59, "633 nm": 83, "650 nm": 86}, "permittivity_at_633_nm": {"ε1": -12, "ε2": 4.6}, "dip_in_reflectance": {"wavelength_nm": 520, "reflectance_percent": 57}, "interband_ε2": {"0.5 eV": 46, "0.75 eV": 17, "1 eV": 6.3, "1.25 eV": 3.4, "1.5 eV": 2.3, "2 eV": 3.9, "3 eV": 6.2, "5 eV": 2.9}, "plasmonic_quality_−ε1/ε2_at_633_nm": 2.7, "colour_CIELAB": {"L*": 85, "a*": 15, "b*": -2, "C*": 15}, "sunlight_absorbed_by_an_opaque_piece_percent": 16, "daylight_through_a_10_nm_film_percent": 43, "width_of_hyperbolic_range_eV": 0.0, "absorption_of_a_small_sphere_in_water_um2_per_um3": {"400 to 700 nm": 21, "700 to 1350 nm": 0.88}, "mean_interband_ε2_from_800_to_2500_nm": 12}, "ground_state": {"method": "r²SCAN", "program": "dft", "energy_above_hull_meV_per_atom": 48, "magnetic_order": "none"}, "notes_on_the_results": {"notes": ["The free electrons' plasma energy is 8.27 eV (8.3 across c and 8.2 along c). With the transitions between bands, the lowest plasmon lies at 8.06 eV, where the mean ε₁ rises through zero and ε₂, with the free electrons' part, is 1.5. By axis, the lowest plasmons are: none under 8 eV across c and 8.00 eV along c.", "Up to 8 eV, the mean ε₂ of the transitions between bands has a local peak of 12 at 2.6 eV. It is already over 1 at 0.3 eV, the lowest energy that is looked at, so no onset is given. A clear window, in which it stays under 1 just above the plasmon, is looked for only where the plasmon lies under 5 eV.", "Between 0.5 and 5 eV, a small sphere of it in water absorbs with its most prominent peak at 2.23 eV, where its cross-section for each volume is 28 μm² per μm³ and ε is −5.6 + 6.6i for the polarisation that absorbs most. By 5 eV that cross-section has risen further, to 146. The sphere's plasmon needs ε₁ near −3.5 and a small ε₂."]}, "run_times": {"this_property": ["r²SCAN single point with independent-particle optics (8 atoms, 512 k-points, 106 bands, k·p interpolation between the k-points): 76 s on 4 vCPUs (AMD EPYC)."]}}